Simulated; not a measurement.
{"formula": "La4SiTeS2", "space_group": "P2/m", "property": "band gap", "method": {"name": "HSE06, without phonons or spin–orbit coupling, but for the values that name the coupling", "program": "dft", "known_error": "In our tests HSE06 closed several narrow gaps, of up to 0.3 eV, and an optical one of 0.75 eV. A zero can also be false where the real crystal has a lower symmetry."}, "notes": ["The calculation keeps the crystal's symmetry, so it could miss a gap that needs orbitals or charges to order, or atoms to pair."], "structure": {"cell": {"a": 7.409, "b": 4.323, "c": 7.591, "beta": 109.3}, "sites": [["La", "2m", 0.2675, 0, 0.7717], ["La", "2n", 0.2565, 0.5, 0.2392], ["Si", "1a", 0, 0, 0], ["Te", "1f", 0, 0.5, 0.5], ["S", "1e", 0.5, 0.5, 0], ["S", "1g", 0.5, 0, 0.5]], "relaxed_in": "r²SCAN+rVV10", "starting_structure": "a calculated one from the Alexandria database"}, "values": {"band_gap_eV": 0.0, "band_gap_with_spin_orbit_eV": 0.0}, "ground_state": {"method": "r²SCAN+rVV10", "program": "dft", "energy_above_hull_meV_per_atom": 48, "band_gap_eV": 0.0, "band_gap_with_spin_orbit_eV": 0.0, "magnetic_order": "none"}, "notes_on_the_results": {"notes": ["When HSE06 is made self-consistent with spin–orbit coupling, there is still no gap."]}, "run_times": {"this_property": ["HSE06 single point with band energies (8 atoms, 72 k-points, bands at 6 k-points): 22 s on 16 vCPUs (AMD EPYC).", "r²SCAN+SOC single point with band energies (8 atoms, 120 k-points, with a search for the band edges over many further k-points): 26 s on 16 vCPUs (AMD EPYC).", "HSE06+SOC single point with band energies (8 atoms, 72 k-points, bands at 1 k-point): 2.7 min on 16 vCPUs (AMD EPYC).", "r²SCAN single point (8 atoms, 48 k-points): 10 s on 4 vCPUs (AMD EPYC).", "r²SCAN single point (8 atoms, 384 k-points): 11 s on 16 vCPUs (AMD EPYC).", "r²SCAN single point with band energies (8 atoms, 224 k-points, bands at 297 k-points): 10 s on 16 vCPUs (AMD EPYC).", "Together these used 62 vCPU-minutes."]}}